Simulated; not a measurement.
{"formula": "Sr2AcNpN4", "space_group": "P2/m", "property": "effective masses", "method": {"name": "r²SCAN without spin–orbit coupling or phonons, as the bare bands' conductivity masses, averaged over each edge's carriers at 300 K", "program": "The DFT code and BoltzTraP2 26.3.1"}, "notes": ["A carrier's mass is the harmonic mean over directions.", "The distance to the next band is the least at one k-point, among the states within 0.1 eV of the edge.", "The moments are held in their order, which a real crystal may have lost at 300 K. Another order, even of nearly the same energy, can halve or double a heavy mass.", "Values are capped at 50 mₑ. A heavier mass is only rough, and the interpolation's noise can make it far too light.", "In reality an actinide's 5f bands are much changed by spin–orbit coupling and by correlation, which are left out, so the figures for any edge that is made of them are only a rough guide.", "The remaining notes are on the crystal's structure and ground state.", "A partly filled 5f shell has several states in r²SCAN, and a calculation can end in one that is up to 0.1 eV per atom above the lowest, with another gap and another ranking of the magnetic orders.", "The ground state's moments on neptunium are the spins alone, without the orbital moments that spin–orbit coupling brings. The real moments on neptunium, and their order, may be quite different, or they may vanish.", "r²SCAN puts the filled 5f levels of neptunium too high and the empty ones too low, so the real gap may be much wider than r²SCAN's.", "The ground state's two gaps alone don't show whether spin–orbit coupling has inverted the bands.", "With spin–orbit coupling a gap in r²SCAN is usually too narrow, unless the bands are inverted, so it needn't be nearer the real one than the gap without.", "r²SCAN can choose the wrong magnetic order, or give one to a crystal that really has none."], "caution": "Some of these results are doubtful; see the notes after them.", "structure": {"cell": {"a": 6.384, "b": 3.733, "c": 6.463, "beta": 109.69}, "sites": [["Sr", "1a", 0, 0, 0], ["Sr", "1f", 0, 0.5, 0.5], ["Ac", "1e", 0.5, 0.5, 0], ["Np", "1g", 0.5, 0, 0.5], ["N", "2m", 0.3036, 0, 0.7059], ["N", "2n", 0.2761, 0.5, 0.2693]], "relaxed_in": "r²SCAN", "starting_structure": "a calculated one from the Alexandria database"}, "values": {"electron_mass_mₑ": 0.67, "electron_masses_by_direction_mₑ": {"at 3° from the normal to the bc plane": 0.41, "at 3° from c": 0.84, "along b": 1.2}, "electron_density_of_states_mass_mₑ": 0.71, "effective_density_of_conduction_states_at_300_K_per_cm3": 1.5e+19, "distance_to_the_next_conduction_band_of_its_spin_eV": 0.35, "hole_mass_mₑ": 4.5, "hole_masses_by_direction_mₑ": {"along b": 1.5, "at 4° from [101]": "over 50", "at 3° from [10−1]": "over 50"}, "hole_density_of_states_mass_mₑ": 6.8, "effective_density_of_valence_states_at_300_K_per_cm3": 4.4e+20, "distance_to_the_next_valence_band_of_its_spin_eV": 0.28}, "ground_state": {"method": "r²SCAN", "program": "dft", "energy_above_hull_meV_per_atom": 55, "magnetic_order": "antiferromagnetic"}, "notes_on_the_results": {"notes": ["Spin–orbit coupling, which is left out, takes much of r²SCAN's gap, so the real masses may be far from these, and even several times lighter.", "Holes: 1.52 mₑ along b, 160 at 4° from [101] and 230 at 3° from [10−1], with a harmonic mean of 4.50. Their density-of-states mass, with all bands and valleys, is 6.76 mₑ. At the edge's own wavevector, the next band of its spin lies 0.35 eV lower. Among the states within 0.1 eV of the edge, that vertical distance falls to about 0.28 eV.", "HSE06 puts a band edge in another valley, so the masses may differ from these.", "The gap of these bands, 0.35 eV, is well under HSE06's, 1.17, so their edges may be other states than the real ones, or have other shapes.", "The magnetic cell is twice as large as the crystal's primitive cell. That folds the bands, so the next band can be the same one, brought from another wavevector."], "on_the_method": {"known_error": "We have no test on magnets or on bands as narrow as its holes', whose masses depend strongly on the functional, and whose real carriers often hop as small polarons."}}, "run_times": {"this_property": ["r²SCAN single point with band energies, 6 runs (16 atoms, 144 k-points, spin-polarised): from 50 s (bands at 5 k-points) to 2.6 min (bands at 320 k-points) on 16 vCPUs (Intel Xeon), summing to 12 min.", "BoltzTraP2, band interpolation and Boltzmann transport (16 atoms, 10 bands, 523 irreducible k-points): 25 s on 4 vCPUs (Intel Xeon).", "Together these used 3.3 vCPU-hours."]}}